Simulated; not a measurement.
{"case": "S in place of N at the interface of HfN(111) on GaN(0001)", "method": "The results below are calculated by density functional theory, and not measured. Each follows the name of its functional. The learned potential PET-MAD relaxed 81 starting structures. From its lowest and displacements of the best, r²SCAN in our DFT code (PAW, 500 eV, Gaussian smearing of 0.1 eV) relaxed 14 to 0.02 eV/Å on a shifted 4×4 k-mesh, and gave the listed sites' values on 8×8. The slab has a dipole correction. Its two ends are held, at the distance that PET-MAD's relaxation or else the clean cell gave, unless r²SCAN's stress across it was over 0.3 GPa and so reset that. HSE06, also in our DFT code, ran on the whole cell at r²SCAN's structures. Its value is its difference from r²SCAN on 5×5, added to r²SCAN's. Taking that on 4×4 instead moves the energies and shifts that are given by up to 0.03 eV. For 5 of HSE06's sites our DFT code warned that a state with a gap or unpaired electrons might lie lower, which wasn't pursued. Band edges are the bulk crystal's in the same functional, placed in the cell by the potential at its atoms. For the lower density, only each region's lowest site, and any undistorted rival of a distorted one, were relaxed again by r²SCAN in a wider cell, with spin where they had it and values on 3×3. The meshes leave a change of under about 0.03 eV between the densities unresolved. A site has spin only where a moment is given. Nothing has spin–orbit coupling.", "check_against_measurements": "Too few measurements were found to check this method on compounds: r²SCAN missed 5 measured shifts of the barrier, all but one by hydrogen at an unknown density, by 0.06 eV (root mean square), against 0.14 eV for guessing no change. At contacts on Si and Ge the same method failed its checks of both segregation energies and shifts. No measurement tested a segregation or partition energy at a contact on a compound, which site is lowest, the barriers themselves, or any value in HSE06 or at the lower density.", "numerical_checks": "In 24 cases at contacts, r²SCAN single points in VASP came within 0.08 eV of our DFT code's for one segregation energy each and any shift, and a finer k-mesh moved those by up to 0.04 eV. A longer search found no lower site for that energy but for a form of Se in Si that only a dense sheet can take. A slab thinner by a fifth moved four dopants' energies at one contact by up to 0.07 eV from the semiconductor's interior and 0.13 eV from the metal's.", "limits": "This is one ordered interface at 0 K, with one dopant atom in each cell. It has no steps, dislocations, vacancies, clusters or second phases, which can dominate a real sample, and nothing tests whether so much of the dopant would dissolve.", "interface": "Calculated figures here are r²SCAN's, unless another method is named. HfN (rock salt, space group Fm-3m, with a = 4.53 Å before straining) is laid with its (111) face on GaN(0001), and its [−1 0 1] direction along the semiconductor's [1 1 −2 0]. The semiconductor has r²SCAN's own lattice, and the contact is strained to fit it, by −0.5% both along that direction and across it. That leaves it under a mean compression of 1.7 GPa, which a relaxed film lacks. That stress raises a dopant's energy inside the contact by about 0.05 eV for each 5 Å³ that it adds, and does the opposite for one that shrinks the crystal. This orientation was picked because it fits a small cell, and needn't be the one in which a real film grows. The GaN ends in a plane of 4 Ga. The next plane has 4 N, and the one over it 4 Hf. The bonds from the semiconductor to the contact, up to 1.2 times the sum of the covalent radii, are 4 Ga–N of 1.93 Å. The slab has 24 Å of the semiconductor under 16 Å of the contact. The contact's far face is held on the strained crystal's sites, and is bare. Hydrogen closes 3 of the 4 bonds of the semiconductor's far face, and lone pairs fill the rest. A thick or doped crystal would screen the semiconductor's polarisation, but this slab doesn't, so an electron's energy falls by 0.031 eV for each Å of depth. The learned potential PET-MAD searched over where the contact begins and how the two lie, and r²SCAN relaxed 3 of its lowest structures. The lowest of those was taken, with chemical potentials in the middle of their range. Short anneals with that potential then found no lower arrangement of the same atoms. The search may have missed a lower structure, and kept only abrupt ones, so any mixing or further reaction of the two crystals is left out. The structure wasn't compared with a measured one.", "definitions": "The segregation energy is that of the cell with S on the lowest site found at the interface, less that with it on the lowest found in one side's interior, both in place of N. It is negative where the dopant prefers the interface, which reaches from about 4.4 Å under the boundary to 4.0 Å over it. The boundary is the height at which GaN, below, meets HfN. The energies in sites count from that lowest site at the interface. Every cell is neutral and has one dopant, so in an interior too the dopants form a sheet. Its carriers can pass to the other side, 1 to 2 nm away, so that reference isn't a bulk crystal's at a set Fermi level. The shift is the doped cell's barrier for electrons less the clean cell's, from the electrostatic potential at the deep atoms of each side, so that it includes any band bending in the first 1 to 2 nm. The barrier for holes changes by as much the other way. A barrier lies between the Fermi level and a band edge of bulk GaN, and is negative where the Fermi level is in that band. It wasn't tried in place of Ga or Hf or as an interstitial, where it may lie lower.", "warnings": ["Some of these results are doubtful; see the notes after them."], "dopant_density_in_1e14_per_cm2": 2.85, "segregation_energy_eV": {"from the interior of GaN": {"r2SCAN": -0.9, "HSE06": -1.09}, "from the interior of HfN": {"r2SCAN": -1.1, "HSE06": -1.15}}, "electron_barrier_shift_eV": {"r2SCAN": -0.09, "HSE06": -0.19}, "lowest_site_at_the_interface": {"relaxed_in": "r2SCAN", "place": "the first atomic layer of HfN", "sort": "in place of N", "height_over_the_boundary_A": 0.7, "neighbours": "1 Ga at 2.18 Å and 3 Hf at 2.43 Å", "replaces_atom": 84}, "partition_energy_eV": {"inside HfN less inside GaN": {"r2SCAN": 0.19, "HSE06": 0.06}}, "barriers_eV": {"r2SCAN": {"clean": {"for electrons": 0.44, "for holes": 1.91}, "doped": {"for electrons": 0.35, "for holes": 2.0}}, "HSE06": {"clean": {"for electrons": 0.72, "for holes": 2.48}, "doped": {"for electrons": 0.53, "for holes": 2.67}}}, "at_a_lower_density_in_r2SCAN": {"dopant_density_in_1e14_per_cm2": 0.71, "segregation_energy_eV": {"from the interior of GaN": -0.19, "from the interior of HfN": -1.34}, "electron_barrier_shift_eV": -0.04, "neighbours_at_the_interface": "1 Ga at 2.18 Å and 3 Hf at 2.42 to 2.43 Å"}, "sites": [{"relaxed_in": "r2SCAN", "place": "the interior of GaN", "sort": "in place of N", "height_over_the_boundary_A": -12.0, "neighbours": "4 Ga at 2.22 to 2.29 Å", "replaces_atom": 39, "counts_as_the_interface": false, "energy_eV": {"r2SCAN": 0.9, "HSE06": 1.09}, "raises_the_upper_ends_levels_against_the_lowers_by_eV": {"r2SCAN": 0.45}}, {"relaxed_in": "r2SCAN", "place": "the sixth atomic layer of GaN", "sort": "in place of N", "height_over_the_boundary_A": -6.9, "neighbours": "4 Ga at 2.22 to 2.28 Å", "replaces_atom": 61, "counts_as_the_interface": false, "energy_eV": {"r2SCAN": 0.71}, "raises_the_upper_ends_levels_against_the_lowers_by_eV": {"r2SCAN": 0.35}}, {"relaxed_in": "r2SCAN", "place": "the fourth atomic layer of GaN", "sort": "in place of N", "height_over_the_boundary_A": -4.3, "neighbours": "4 Ga at 2.22 to 2.27 Å", "replaces_atom": 63, "counts_as_the_interface": true, "energy_eV": {"r2SCAN": 0.49, "HSE06": 0.62}, "electron_barrier_shift_eV": {"r2SCAN": null, "HSE06": null}}, {"relaxed_in": "r2SCAN", "place": "the second atomic layer of GaN", "sort": "in place of N", "height_over_the_boundary_A": -1.7, "neighbours": "4 Ga at 2.22 to 2.25 Å", "replaces_atom": 64, "counts_as_the_interface": true, "energy_eV": {"r2SCAN": 0.04, "HSE06": 0.11}, "electron_barrier_shift_eV": {"r2SCAN": null, "HSE06": null}}, {"relaxed_in": "r2SCAN", "place": "the first atomic layer of HfN", "sort": "in place of N", "height_over_the_boundary_A": 0.7, "neighbours": "1 Ga at 2.18 Å and 3 Hf at 2.43 Å", "replaces_atom": 84, "counts_as_the_interface": true, "energy_eV": {"r2SCAN": 0.0, "HSE06": 0.0}, "electron_barrier_shift_eV": {"r2SCAN": -0.09, "HSE06": -0.19}}, {"relaxed_in": "r2SCAN", "place": "the interior of HfN", "sort": "in place of N", "height_over_the_boundary_A": 8.7, "neighbours": "6 Hf at 2.46 to 2.47 Å", "replaces_atom": 105, "counts_as_the_interface": false, "energy_eV": {"r2SCAN": 1.1, "HSE06": 1.15}}], "change_in_an_electrons_potential_energy": {"about": "In r²SCAN, with the dopant on that lowest site: the median over the other atoms in slices of 4 Å, against the deep atoms of GaN.", "height_over_the_boundary_A": [-25, -22, -18, -14, -10, -6, -2, 2, 6, 10, 14, 17], "eV": [0.04, 0.03, 0.0, -0.03, -0.07, -0.13, -0.09, 0.12, 0.12, 0.09, 0.1, 0.1]}, "why_null": ["For a shift in sites: the doped cell has a partly filled band or bent bands, so that the shift depends on where it's read."], "structures": {"about": "Cartesian positions in Å, both relaxed in r²SCAN. The doped one has the lowest site at the interface, and began from PET-MAD's relaxed structure. Atoms count from 1.", "cell": [[6.3657, 0.0, 0.0], [-3.1829, 5.5129, 0.0], [0.0, 0.0, 55.61]], "boundary_z": 32.42, "held_atoms": [1, 2, 9, 10, 17, 18, 25, 26, 33, 34, 35, 110, 111, 118, 119, 126, 127, 134, 135], "clean": ["Ga 3.108 5.467 8.100", "N 1.583 4.586 7.464", "Ga 3.172 5.505 13.302", "N 3.180 5.509 10.058", "Ga 1.582 4.587 10.696", "N 1.582 4.587 12.649", "N 3.173 5.506 15.248", "Ga 1.582 4.588 15.897", "Ga 4.766 2.748 8.144", "N 3.172 1.829 7.519", "Ga 4.765 2.750 13.305", "N 4.765 2.749 10.062", "Ga 3.165 1.825 10.714", "N 3.174 1.831 12.657", "N 4.765 2.750 15.250", "Ga 3.173 1.831 15.896", "Ga 0.058 5.467 8.100", "N -1.600 4.588 7.519", "Ga -0.007 5.505 13.302", "N -0.015 5.509 10.058", "Ga -1.600 4.597 10.714", "N -1.601 4.586 12.657", "N -0.009 5.506 15.248", "Ga -1.601 4.588 15.896", "Ga 1.583 2.825 8.100", "N -0.007 1.829 7.519", "Ga 1.582 2.752 13.302", "N 1.583 2.742 10.058", "Ga 0.000 1.825 10.714", "N -0.010 1.831 12.657", "N 1.582 2.750 15.248", "Ga -0.009 1.831 15.896", "H 3.190 1.838 6.500", "H -1.600 4.568 6.500", "H -0.024 1.838 6.500", "Ga 3.173 5.507 18.490", "N 1.582 4.588 17.842", "Ga 3.172 5.508 23.676", "N 3.173 5.508 20.436", "Ga 1.581 4.589 21.083", "N 1.581 4.589 23.029", "Ga 4.764 2.751 18.489", "N 3.173 1.832 17.842", "Ga 4.764 2.752 23.676", "N 4.764 2.751 20.435", "Ga 3.173 1.832 21.083", "N 3.172 1.833 23.029", "Ga -0.010 5.507 18.490", "N -1.601 4.588 17.842", "Ga -0.011 5.508 23.676", "N -0.010 5.508 20.436", "Ga -1.602 4.589 21.083", "N -1.602 4.589 23.029", "Ga 1.582 2.751 18.490", "N -0.010 1.832 17.842", "Ga 1.581 2.752 23.676", "N 1.581 2.751 20.436", "Ga -0.010 1.832 21.083", "N -0.011 1.833 23.029", "Ga 3.171 5.510 28.863", "N 3.172 5.509 25.622", "Ga 1.580 4.590 26.270", "N 1.580 4.591 28.215", "N 3.171 5.510 30.808", "Ga 1.579 4.591 31.453", "Ga 4.763 2.753 28.863", "N 4.763 2.752 25.622", "Ga 3.172 1.834 26.270", "N 3.171 1.834 28.215", "N 4.762 2.754 30.808", "Ga 3.171 1.835 31.453", "Ga -0.012 5.510 28.863", "N -0.011 5.509 25.622", "Ga -1.602 4.590 26.270", "N -1.603 4.591 28.215", "N -0.012 5.510 30.808", "Ga -1.604 4.591 31.453", "Ga 1.580 2.753 28.863", "N 1.580 2.752 25.622", "Ga -0.011 1.834 26.270", "N -0.012 1.834 28.215", "N 1.579 2.754 30.808", "Ga -0.012 1.835 31.453", "N 1.575 4.594 33.386", "Hf 1.569 0.922 34.443", "N 3.166 0.000 35.801", "Hf -0.018 1.839 37.149", "N 1.575 0.919 38.447", "N 3.166 1.838 33.386", "Hf -0.022 3.679 34.444", "N 1.575 2.757 35.801", "Hf -1.609 4.595 37.149", "N -0.016 3.675 38.447", "N -1.608 4.594 33.386", "Hf 4.752 0.922 34.443", "N 6.349 0.000 35.801", "Hf 3.165 1.839 37.149", "N 4.758 0.919 38.447", "N -0.016 1.838 33.386", "Hf 3.160 3.679 34.444", "N 4.758 2.757 35.801", "Hf 1.574 4.595 37.149", "N 3.166 3.676 38.447", "Hf 4.758 2.757 39.747", "N -0.017 1.838 41.056", "Hf 3.167 3.675 42.375", "N 4.759 2.757 43.712", "Hf 1.580 4.592 45.010", "N 3.164 3.678 46.249", "Hf 3.164 0.003 47.798", "N 1.572 4.597 49.110", "Hf 6.349 0.000 39.747", "N -1.608 4.595 41.056", "Hf 4.759 0.919 42.376", "N 6.350 0.000 43.712", "Hf 3.172 1.835 45.010", "N 4.755 0.921 46.249", "Hf 1.572 2.759 47.798", "N 3.163 1.841 49.110", "Hf 1.575 2.757 39.747", "N 3.166 1.838 41.056", "Hf -0.016 3.675 42.376", "N 1.576 2.757 43.712", "Hf -1.603 4.592 45.010", "N -0.019 3.678 46.249", "Hf 6.347 0.003 47.798", "N -1.611 4.597 49.110", "Hf 3.166 0.000 39.747", "N 1.575 4.595 41.056", "Hf 1.576 0.919 42.376", "N 3.167 0.000 43.712", "Hf -0.011 1.835 45.010", "N 1.572 0.921 46.249", "Hf 4.755 2.759 47.798", "N -0.019 1.841 49.110"], "doped": ["Ga 3.108 5.467 7.871", "N 1.583 4.586 7.234", "Ga 3.165 5.513 13.073", "N 3.177 5.513 9.829", "Ga 1.579 4.591 10.467", "N 1.576 4.595 12.421", "N 3.164 5.516 15.020", "Ga 1.572 4.598 15.667", "Ga 4.766 2.748 7.915", "N 3.172 1.829 7.289", "Ga 4.759 2.758 13.075", "N 4.762 2.753 9.833", "Ga 3.162 1.830 10.485", "N 3.169 1.839 12.429", "N 4.756 2.760 15.021", "Ga 3.164 1.842 15.666", "Ga 0.058 5.467 7.871", "N -1.600 4.588 7.289", "Ga -0.014 5.513 13.073", "N -0.018 5.513 9.829", "Ga -1.604 4.601 10.484", "N -1.607 4.594 12.429", "N -0.019 5.516 15.020", "Ga -1.611 4.598 15.666", "Ga 1.583 2.825 7.871", "N -0.007 1.829 7.289", "Ga 1.576 2.760 13.073", "N 1.580 2.746 9.829", "Ga -0.003 1.830 10.485", "N -0.016 1.839 12.429", "N 1.573 2.760 15.020", "Ga -0.019 1.842 15.666", "H 3.190 1.838 6.271", "H -1.600 4.568 6.271", "H -0.024 1.838 6.271", "Ga 3.160 5.520 18.260", "N 1.569 4.601 17.614", "Ga 3.153 5.525 23.450", "N 3.157 5.523 20.207", "Ga 1.565 4.605 20.853", "N 1.563 4.606 22.800", "Ga 4.751 2.764 18.260", "N 3.160 1.844 17.614", "Ga 4.746 2.769 23.437", "N 4.748 2.767 20.209", "Ga 3.156 1.847 20.853", "N 3.153 1.849 22.801", "Ga -0.023 5.520 18.259", "N -1.614 4.601 17.614", "Ga -0.027 5.525 23.450", "N -0.026 5.523 20.207", "Ga -1.617 4.606 20.853", "N -1.620 4.609 22.800", "Ga 1.569 2.764 18.259", "N -0.023 1.844 17.614", "Ga 1.563 2.771 23.450", "N 1.566 2.767 20.207", "Ga -0.025 1.847 20.853", "N -0.026 1.849 22.801", "Ga 3.190 5.551 28.618", "N 3.150 5.525 25.399", "Ga 1.561 4.608 26.062", "N 1.561 4.610 28.029", "N 3.201 5.559 30.560", "Ga 1.560 4.611 30.841", "Ga 4.743 2.772 28.691", "N 4.744 2.770 25.378", "Ga 3.160 1.856 26.033", "N 3.167 1.862 27.974", "N 4.742 2.773 30.654", "Ga 3.153 1.856 31.347", "Ga -0.069 5.551 28.618", "N -0.027 5.525 25.400", "Ga -1.621 4.600 26.033", "N -1.622 4.593 27.974", "N -0.082 5.558 30.559", "Ga -1.623 4.608 31.347", "Ga 1.560 2.729 28.618", "N 1.562 2.774 25.400", "Ga -0.037 1.856 26.033", "N -0.046 1.862 27.974", "N 1.559 2.716 30.560", "Ga -0.035 1.857 31.347", "S 1.560 4.608 33.023", "Hf 1.559 0.934 34.320", "N 3.141 0.020 35.791", "Hf -0.033 1.852 37.099", "N 1.562 0.931 38.450", "N 3.149 1.852 33.300", "Hf -0.105 3.649 34.510", "N 1.560 2.757 35.789", "Hf -1.625 4.606 37.101", "N -0.028 3.688 38.435", "N -1.624 4.610 33.300", "Hf 4.742 1.017 34.509", "N 6.345 0.020 35.789", "Hf 3.152 1.854 37.101", "N 4.745 0.929 38.435", "N -0.033 1.853 33.301", "Hf 3.223 3.648 34.510", "N 4.745 2.769 35.832", "Hf 1.560 4.607 37.149", "N 3.152 3.688 38.434", "Hf 4.745 2.768 39.735", "N -0.021 1.844 41.047", "Hf 3.162 3.681 42.374", "N 4.751 2.764 43.704", "Hf 1.572 4.599 45.013", "N 3.164 3.680 46.247", "Hf 3.164 0.003 47.798", "N 1.572 4.597 49.110", "Hf 6.328 0.004 39.752", "N -1.613 4.603 41.051", "Hf 4.760 0.923 42.370", "N 6.345 0.003 43.707", "Hf 3.164 1.840 45.010", "N 4.754 0.922 46.249", "Hf 1.572 2.759 47.798", "N 3.163 1.841 49.110", "Hf 1.564 2.779 39.752", "N 3.159 1.844 41.051", "Hf -0.016 3.676 42.370", "N 1.573 2.764 43.707", "Hf -1.609 4.600 45.010", "N -0.018 3.681 46.249", "Hf 6.347 0.003 47.798", "N -1.611 4.597 49.110", "Hf 3.164 0.006 39.748", "N 1.565 4.604 41.054", "Hf 1.570 0.925 42.367", "N 3.162 0.006 43.708", "Hf -0.016 1.840 45.002", "N 1.575 0.921 46.251", "Hf 4.755 2.759 47.798", "N -0.019 1.841 49.110"]}, "notes_on_the_results": {"warnings": ["The bands still bend where they're read, so that r²SCAN's shift changes by 0.06 eV across those layers.", "The built-in field brings a band edge of GaN to r²SCAN's Fermi level deep in the doped slab, where carriers limit the shift.", "The clean cell has a built-in field, so its band edges are followed to the boundary, and in r²SCAN its barriers change by 0.03 eV for each Å by which that is placed differently.", "In r²SCAN a site about halfway to the interior of GaN differs from the like site there by −0.19 eV, so that reference depends on its depth or its neighbours.", "In r²SCAN the segregation energy from GaN changes by +0.71 eV at the lower density, so the main value isn't a lone dopant's.", "In r²SCAN the segregation energy from HfN changes by −0.24 eV at the lower density, so the main value isn't a lone dopant's."]}, "run_times": ["r²SCAN relaxation in our DFT code, 16 runs (135 atoms): 204 to 919 s each on 16 vCPUs (AMD EPYC).", "search of the dopant's sites with the learned potential PET-MAD (135 atoms): 122 s on 16 vCPUs (Intel Xeon).", "r²SCAN single point in our DFT code, 22 runs (135 atoms): 120 to 813 s each on 16 vCPUs (AMD EPYC).", "HSE06 single point in our DFT code, 7 runs (135 atoms): 517 to 1,433 s each on 60 vCPUs (AMD EPYC, Intel Xeon).", "HSE06 single point in our DFT code, 5 runs (135 atoms): 531 to 885 s each on 32 vCPUs (AMD EPYC).", "run in our DFT code that needed a larger machine (135 atoms): 966 s on 60 vCPUs (Intel Xeon).", "run in our DFT code that needed a larger machine (135 atoms): 735 s on 32 vCPUs (AMD EPYC).", "r²SCAN relaxation in our DFT code, 4 runs (540 atoms): 317 to 1,877 s each on 60 vCPUs (AMD EPYC, Intel Xeon).", "r²SCAN single point in our DFT code, 4 runs (540 atoms): 342 to 1,596 s each on 60 vCPUs (Intel Xeon).", "r²SCAN band edges of a bulk crystal in our DFT code, 2 runs (4 atoms): 7 to 9 s each on 16 vCPUs (AMD EPYC).", "HSE06 band edges of a bulk crystal in our DFT code (4 atoms): 11 s on 16 vCPUs (AMD EPYC)."]}